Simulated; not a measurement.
{"formula": "SrS", "space_group": "Fm-3m", "property": "self-trapping of a carrier as a small polaron", "of": {"carrier": "electron"}, "method": {"name": "r²SCAN+rVV10 supercell at one k-point, searched from several distortions in PBEsol, with the carrier's self-interaction avoided by taking its energy from an orbital of the distorted, neutral cell and its forces from a run with a twentieth of it", "program": "VASP 6.6.1, with our DFT code for the permittivities", "known_error": "In 34 cases in oxides and halides, of which only three were free holes, it agreed with measurement on whether a carrier traps itself."}, "notes": ["A starting distortion around a single atom was calculated for Sr, and for no other element.", "The remaining notes are on the crystal's structure and ground state.", "The gap in r²SCAN+rVV10 is typically 20 to 30% too narrow, by our tests."], "structure": {"cell": {"a": 6.016}, "sites": [["Sr", "4a", 0, 0, 0], ["S", "4b", 0.5, 0.5, 0.5]], "relaxed_in": "r²SCAN+rVV10", "starting_structure": "a measured one from the Crystallography Open Database"}, "values": {"trapping_energy_eV": 0.0}, "ground_state": {"method": "r²SCAN+rVV10", "program": "our DFT code", "energy_above_hull_meV_per_atom": 0, "magnetic_order": "none"}, "notes_on_the_results": {"notes": ["The supercell has 54 atoms, and its images lie 12.8 Å apart. In that cell, at one mean-value k-point, away from Γ, VASP relaxed two starting distortions with PBEsol, in which none bound the electron, and then the likeliest of them with r²SCAN+rVV10. In r²SCAN+rVV10, at that k-point, the undistorted cell's lowest empty orbital is 89% on Sr and 11% on S, counting only what lies within spheres about the atoms, which would miss much of it if it is s-like.", "No self-trapped electron was found. From the likeliest starting structure it spread too far to count as localised in both functionals, even when the forces that it exerts on the atoms were artificially increased. So the trapping energy is given as 0. A large polaron, wider than the cell, isn't ruled out."]}, "run_times": {"this_property": ["Our DFT code, r²SCAN single point, 2 runs (2 atoms): 4 s (9×9×9 k-mesh) and 6 s (6×6×6 k-mesh) on 4 vCPUs (AMD EPYC).", "Our DFT code, r²SCAN single point with band energies, 2 runs (2 atoms, 6×6×6 k-mesh): 4 s (bands at 46 k-points) and 4 s (bands at 6 k-points) on 4 vCPUs (AMD EPYC).", "Our DFT code, r²SCAN DFPT Γ-point phonons, permittivity and Born charges with their ground state (2 atoms, 6×6×6 k-mesh, further k-points of its own for the field's response): 7 s on 4 vCPUs (AMD EPYC)."]}}